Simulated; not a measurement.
{"formula": "Cu2AuAsS4", "space_group": "I-42m", "property": "relaxed structure and formation energy", "method": {"name": "r²SCAN", "program": "dft", "known_error": "On compounds other than oxides and halides in our tests, it missed measured formation enthalpies by 0.06 eV per atom and volumes by 1.6% on average. Its competing phases and elements may have used any of our builds. Put on one zero, their energies agreed within 0.13 meV per atom in nine of ten, but about one magnetic run in fifty ended in another state."}, "notes": ["A learned potential took the relaxation's first steps, and DFT finished it. No distortion of lower symmetry was looked for, except any that an order of spins or orbitals brings, so the crystal may be unstable against one.", "The values with spin–orbit coupling rest on a further run, with no atom moved. All the others leave it out.", "The hull is built from a list of measured and predicted phases of these elements, in the same method. Most of those were relaxed by a learned potential and then loosely by DFT, which in a few left the potential's cell as it was.", "In our tests the cohesive energies of 22 transition metals missed by 0.4 eV per atom on average, and a compound carries its elements' errors in proportion.", "Our list of phases has no other structure of this formula, so none was compared.", "r²SCAN puts Cu's and Ag's filled d levels too high, so such a compound's gap is typically 0.6 to 1.1 eV too narrow, and can close."], "caution": "Some of these results are doubtful; see the notes after them.", "structure": {"cell": {"a": 5.463, "c": 10.349}, "sites": [["Cu", "4d", 0, 0.5, 0.25], ["Au", "2a", 0, 0, 0], ["As", "2b", 0, 0, 0.5], ["S", "8i", 0.2312, 0.2312, 0.3675]], "relaxed_in": "r²SCAN", "before_relaxation": {"source": "a calculated one from the Alexandria database", "space_group": "I-42m", "cell": {"a": 5.512, "c": 10.506}, "sites": [["Cu", "4d", 0, 0.5, 0.25], ["Au", "2a", 0, 0, 0], ["As", "2b", 0, 0, 0.5], ["S", "8i", 0.2335, 0.2335, 0.3668]]}}, "values": {"formation_energy_eV_per_atom": -0.159, "energy_above_hull_meV_per_atom": 103, "cohesive_energy_eV_per_atom": 3.4, "band_gap_eV": 0.0, "states_at_fermi_level_per_eV_per_atom": 0.006, "unenhanced_sommerfeld_coefficient_mJ_per_K2_per_mol_of_atoms": 0.015, "density_g_per_cm3": 5.67, "volume_Å3_per_atom": 19.3, "magnetic_order": "none", "formation_energy_with_spin_orbit_eV_per_atom": -0.156, "band_gap_with_spin_orbit_eV": 0.0, "states_at_fermi_level_with_spin_orbit_per_eV_per_atom": 0.007, "dimensions_of_bonding": 3, "is_polar": false, "nearest_neighbours_Å": {"As–S": 2.25, "Cu–S": 2.29, "Au–S": 2.49}, "neighbours": {"Cu": "4 S at 2.29 Å [CuS₄ tetrahedron, angles 106 to 116°]", "Au": "4 S at 2.49 Å [AuS₄ tetrahedron]", "As": "4 S at 2.25 Å [AsS₄ tetrahedron, angles 105 to 112°]", "S": "1 As at 2.25 Å, 2 Cu at 2.29 Å and 1 Au at 2.49 Å"}, "shortest_distances_of_other_pairs_Å": {"Cu–Au": 3.76, "Cu–Cu": 3.86}, "lowest_mixture_of_other_formulas": [{"formula": "Cu9As4S12", "space_group": "R3", "share_of_atoms": 0.694, "formation_energy_eV_per_atom": -0.323, "structure_is_by_analogy": true}, {"formula": "AuS", "space_group": "C2/m", "share_of_atoms": 0.25, "formation_energy_eV_per_atom": -0.126, "structure_is_from": "our own calculations"}, {"formula": "As2S3", "space_group": "P2_1/c", "share_of_atoms": 0.035, "formation_energy_eV_per_atom": -0.168, "structure_is_from": "the Materials Project"}, {"formula": "S", "share_of_atoms": 0.021}], "energy_above_that_mixture_meV_per_atom": 103}, "notes_on_the_results": {"notes": ["The states at the Fermi level are averaged over about 0.1 eV. The mesh of k-points doesn't resolve so few, so they and the Sommerfeld coefficient are only rough.", "Through its 4 S, Cu shares corners with 4 Cu (Cu–S–Cu 115°), 4 Au and 4 As. Through its 4 S, Au shares corners with 8 Cu and 4 As. Through its 4 S, As shares corners with 8 Cu and 4 Au.", "The formation energy is relative to fcc Cu, fcc Au, black As (not its usual form) and orthorhombic S₈.", "No lower state came from starting with parallel spins.", "Any gap is under 0.05 eV, as the valence and conduction bands touch or nearly do. They are at most 0.01 eV apart.", "With spin–orbit coupling it has no gap, as the valence and conduction bands touch."]}, "run_times": {"relaxation_and_ground_state": ["The learned potential PET-MAD, first guess at the structure, which DFT may not use (8 atoms): 8 s on 4 vCPUs (AMD EPYC).", "r²SCAN single point, 5 runs (8 atoms): from 9 s (200 k-points, light settings) to 18 s (600 k-points) on 4 vCPUs (AMD EPYC), summing to 62 s.", "r²SCAN relaxation (8 atoms, 245 k-points, 5 steps): 20 s on 4 vCPUs (AMD EPYC).", "r²SCAN single point with band energies, 2 runs (8 atoms, 288 k-points): 11 s (bands at 3 k-points) and 33 s (bands at 153 k-points) on 4 vCPUs (AMD EPYC).", "r²SCAN single point with band energies (8 atoms, 288 k-points, bands at 463 k-points): 20 s on 16 vCPUs (AMD EPYC).", "r²SCAN single point with density of states (8 atoms, 147 k-points, 1,176-point k-mesh for the density of states): 20 s on 4 vCPUs (AMD EPYC).", "r²SCAN+SOC single point with density of states (8 atoms, 147 k-points, 1,176-point k-mesh for the density of states): 48 s on 16 vCPUs (AMD EPYC).", "r²SCAN+SOC single point with band energies (8 atoms, 147 k-points, bands at 9 k-points): 11 s on 16 vCPUs (AMD EPYC).", "Together these used 31 vCPU-minutes."]}}